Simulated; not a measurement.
{"material": "GdB₆ on Ga₂AsP(110)", "family": "metallic compounds on III–V and II–VI semiconductors", "design": {"semiconductor": "Ga2AsP", "face": "(110)", "contact": "GdB6"}, "name": "GdB₆ on Ga₂AsP(110)", "semiconductor": "Ga2AsP", "semiconductor_face": "(110)", "contact": "GdB6", "contact_structure": "relaxed from COD 1009053", "contact_space_group": "Pm-3m", "spin": "none, so any magnetic order is left out", "terminating_element": null, "segregated_element": null, "method": "Periodic cells of alternating semiconductor and contact, each with two interfaces and its own orientation of the contact, which takes the strain. The learned potential PET-MAD chose each cell's endings and arrangement. Our DFT code then relaxed all but the semiconductor's middle in r²SCAN (PAW, 480 eV). A barrier joins r²SCAN's Fermi level to the bulk's HSE06 band edges through the electrostatic potential in that middle, with spin–orbit coupling in the valence edge. It and the interface energy are means of the cell's two interfaces. The interface energy is against the bulk semiconductor and the strained contact, whose strain energy is the learned potential's, at the chemical potentials given, which are in the middle of any range that is left free, and against the pure element for any added atoms. That with no reservoir has each cell at the potentials that favour it least, of those that the two crystals allow with the difference between the two mixed elements held as given. A relaxation has settled once its forces are under 0.12 eV/Å and the next step promises under 0.03 eV, or once they are under 0.35 eV/Å and two steps have gained under 0.03 eV.", "check_against_measurements": {"summary": "This method failed its comparison with measurements on such contacts. Against 47 published barriers of cleanly laid contacts on III–V crystals, nearly all pure metals and two on an antimony-covered face, it was 0.30 eV off (root mean square), and 0.19 eV too low on average. The difference between two contacts on one crystal was 0.22 eV off, which is worse than the 0.17 eV of predicting none, though the difference between two semiconductors under one metal did beat that. These compounds, the ordered alloys and interface energies are unchecked. So these values are this method's, and aren't known to be a real contact's.", "properties": {}}, "known_limit": "Where our DFT code holds a lanthanide's 4f shell in the core, it uses pslibrary's PAW files with an added f projector. That projector was set by agreement with VASP, so a repeat in VASP isn't wholly independent.", "notes": ["with one cell, the barrier is that of the arrangement found, and another search could give a different one", "arsenic's chemical potential is against its layers as r²SCAN relaxed them, which lie much further apart than in grey arsenic", "the 4f electrons of Gd are held in the core, as for a trivalent atom", "every interface is clean and at 0 K; the search lets the outer 3 to 4 Å of each crystal mix, which for a reactive metal can take up most or all of the contact, as that may be only 11 Å thick", "the search is short and can miss the lowest arrangement, and the barriers have no image lowering or band bending", "the k-mesh is shifted to leave out the zone's centre, so states at a band's very edge aren't sampled; a negative barrier means that the Fermi level lies in the band, and its size is rough", "VASP supplied the band edges' small steps from the k-mesh to the true extrema, and the spin–orbit shift", "the learned potential was given Y in place of Gd", "the two mixed elements' chemical potentials differ as the energies of formation of GaAs and GaP do, or as nearly as the contact allows", "Ga₂AsP is an ordered crystal, which stands for the alloy with equal parts"], "electron_barrier_eV": 0.76, "hole_barrier_eV": 1.05, "hse06_band_gap_eV": 1.81, "interface_energy_J_per_m2": 1.17, "interface_energy_with_no_reservoir_J_per_m2": 2.13, "values_are": "means over the cells", "cells_without_a_result": 0, "barrier_standard_error_eV": 0.14, "barrier_standard_error_is": "from the 0.14 eV by which such a contact's cells usually scatter", "chemical_potentials_against_the_elements_eV": {"Ga": -0.44, "As": -0.44, "P": -0.59, "Gd": -1.75, "B": -0.29}, "cells": [{"contact_face": "(100)", "contact_strains_percent": [1.8, -4.0], "area_angstrom2": 65.6, "formula": "As20B72Ga41Gd16P19", "electron_barrier_eV": 0.76, "hole_barrier_eV": 1.05, "interface_energy_J_per_m2": 1.17, "k_mesh": [6, 2, 1], "largest_force_eV_per_angstrom": 0.09, "relaxation_settled": true, "thickest_mixed_layer_angstrom": 0.0, "contact_atoms": 88, "contact_atoms_over_3.6_angstrom_from_the_semiconductors": 55, "structure_from_the_learned_potential": {"lattice_angstrom": [[0.0, 5.561, 0.0], [-11.791, 0.0, 0.0], [0.352, 0.427, 39.587]], "species": ["B", "B", "B", "B", "B", "B", "B", "B", "B", "B", "B", "B", "B", "B", "B", "B", "B", "B", "B", "B", "B", "B", "B", "B", "Gd", "Gd", "Gd", "Gd", "Ga", "As", "As", "Ga", "P", "P", "Ga", "P", "Ga", "Ga", "Ga", "Ga", "Ga", "As", "As", "As", "Ga", "P", "Ga", "P", "Ga", "P", "As", "Ga", "As", "Ga", "As", "Ga", "Ga", "P", "Ga", "P", "Ga", "P", "As", "Ga", "As", "Ga", "As", "Ga", "Ga", "P", "Ga", "P", "Ga", "P", "As", "Ga", "As", "Ga", "As", "Ga", "Ga", "P", "Ga", "P", "Ga", "P", "As", "As", "As", "Ga", "Ga", "Ga", "Ga", "Ga", "P", "P", "P", "Ga", "As", "Ga", "As", "Ga", "Ga", "As", "Ga", "Ga", "Ga", "P", "Gd", "Gd", "Gd", "Gd", "B", "B", "B", "B", "B", "B", "B", "B", "B", "B", "B", "B", "B", "B", "B", "B", "B", "B", "B", "B", "B", "B", "B", "B", "Gd", "Gd", "Gd", "Gd", "B", "B", "B", "B", "B", "B", "B", "B", "B", "B", "B", "B", "B", "B", "B", "B", "B", "B", "B", "B", "B", "B", "B", "B", "Gd", "Gd", "Gd", "Gd"], "cartesian_positions_angstrom": [[-1.929, 2.081, -16.131], [-4.932, 4.862, -16.041], [-10.717, 4.86, -16.025], [-7.823, 2.066, -15.963], [-2.805, 2.945, -14.925], [-1.073, 2.94, -14.915], [-4.024, 4.001, -14.881], [-2.824, 1.238, -14.911], [-1.058, 1.24, -14.902], [-11.648, 3.996, -14.875], [-4.037, 5.721, -14.858], [-11.638, 5.723, -14.851], [-6.97, 2.923, -14.731], [-5.751, 3.984, -14.776], [-8.703, 2.931, -14.734], [-9.92, 3.991, -14.748], [-5.77, 5.694, -14.759], [-6.973, 1.218, -14.709], [-8.705, 1.214, -14.716], [-9.904, 5.692, -14.738], [-1.95, 2.076, -13.624], [-4.785, 4.831, -13.528], [-10.905, 4.831, -13.513], [-7.842, 2.099, -13.39], [-1.948, 4.913, -13.375], [-7.828, 4.869, -13.139], [-4.99, 2.025, -13.127], [-10.685, 2.023, -13.111], [-1.952, 2.646, -11.602], [-4.194, 4.262, -11.6], [-11.502, 4.248, -11.589], [-7.858, 2.661, -11.211], [-6.101, 1.378, -9.987], [-9.609, 1.374, -9.977], [-7.855, 5.188, -9.994], [-1.96, 1.44, -9.676], [-4.031, 5.773, -9.707], [-11.681, 5.772, -9.708], [-5.955, 2.666, -7.91], [-9.755, 2.669, -7.906], [-1.959, 2.851, -7.77], [-7.854, 4.134, -7.832], [-3.996, 4.177, -7.871], [-11.714, 4.178, -7.869], [-7.859, 0.052, -5.884], [-9.823, 1.385, -5.913], [-3.949, 0.048, -5.88], [-5.896, 1.385, -5.914], [0.021, 0.05, -5.88], [-1.964, 1.392, -5.902], [-7.861, 4.171, -3.931], [-9.826, 2.732, -3.931], [-3.93, 4.171, -3.931], [-5.896, 2.732, -3.931], [0.0, 4.171, -3.931], [-1.965, 2.732, -3.931], [-7.861, 0.049, -1.965], [-9.826, 1.39, -1.965], [-3.93, 0.049, -1.965], [-5.896, 1.39, -1.965], [0.0, 0.049, -1.965], [-1.965, 1.39, -1.965], [-7.861, 4.171, 0.0], [-9.826, 2.732, 0.0], [-3.93, 4.171, 0.0], [-5.896, 2.732, 0.0], [0.0, 4.171, 0.0], [-1.965, 2.732, 0.0], [-7.861, 0.049, 1.965], [-9.826, 1.39, 1.965], [-3.93, 0.049, 1.965], [-5.896, 1.39, 1.965], [0.0, 0.049, 1.965], [-1.965, 1.39, 1.965], [-7.861, 4.171, 3.931], [-9.826, 2.732, 3.931], [-3.93, 4.171, 3.931], [-5.896, 2.732, 3.931], [0.0, 4.171, 3.931], [-1.965, 2.732, 3.931], [-7.868, 0.022, 5.938], [-9.822, 1.386, 5.908], [-3.941, 0.057, 5.864], [-5.915, 1.386, 5.903], [0.011, 0.038, 5.896], [-1.958, 1.364, 5.864], [-3.909, 4.124, 7.774], [-11.799, 4.159, 7.873], [-7.879, 4.17, 7.974], [-1.944, 2.696, 7.804], [-9.84, 2.737, 7.865], [-5.909, 2.753, 7.852], [-3.971, 5.585, 9.671], [-11.758, 5.564, 9.855], [-5.889, 1.363, 9.774], [-1.955, 1.338, 9.762], [-9.852, 1.416, 9.84], [-7.884, 5.662, 9.932], [-4.063, 4.11, 11.591], [-1.993, 2.872, 11.538], [-11.772, 4.176, 11.93], [-10.012, 2.383, 11.985], [-5.646, 2.175, 11.959], [-7.966, 5.134, 12.347], [-7.722, 2.717, 13.114], [-10.248, 5.698, 13.198], [-4.385, 5.819, 13.23], [-2.238, 1.756, 13.542], [-4.697, 2.56, 14.885], [-1.303, 5.177, 14.852], [-10.312, 2.499, 14.995], [-7.488, 5.312, 15.064], [-4.583, 5.305, 15.305], [-7.524, 2.548, 15.353], [-10.359, 5.285, 15.334], [-1.636, 2.422, 15.267], [-0.687, 3.307, 16.536], [-3.658, 4.441, 16.557], [-2.441, 3.351, 16.54], [-6.61, 1.676, 16.643], [-11.262, 4.394, 16.604], [-5.407, 4.447, 16.623], [-5.397, 0.604, 16.631], [-3.674, 0.583, 16.585], [-11.286, 0.559, 16.612], [-0.725, 1.607, 16.564], [-6.617, 3.377, 16.659], [-8.348, 1.666, 16.686], [-9.534, 4.444, 16.67], [-9.554, 0.586, 16.67], [-8.336, 3.377, 16.696], [-2.453, 1.633, 16.596], [-4.498, 5.288, 17.83], [-1.566, 2.5, 17.78], [-10.435, 5.278, 17.867], [-7.448, 2.515, 17.902], [-1.349, 5.288, 18.588], [-10.175, 2.523, 18.753], [-7.262, 5.297, 18.741], [-4.304, 2.519, 18.611], [-1.537, 2.515, 19.399], [-10.386, 5.284, 19.482], [-7.435, 2.508, 19.522], [-4.507, 5.285, 19.454], [-2.416, 3.373, 20.629], [-11.253, 0.591, 20.699], [-8.304, 3.369, 20.751], [-5.365, 0.589, 20.691], [-0.68, 3.363, 20.642], [-9.518, 0.582, 20.714], [-6.573, 3.361, 20.748], [-3.633, 0.583, 20.675], [-2.419, 1.644, 20.626], [-11.254, 4.423, 20.705], [-8.306, 1.643, 20.745], [-5.366, 4.425, 20.696], [-0.681, 1.651, 20.638], [-9.516, 4.431, 20.721], [-6.573, 1.65, 20.744], [-3.63, 4.435, 20.681], [-1.56, 2.503, 21.848], [-10.379, 5.292, 21.941], [-7.436, 2.498, 21.994], [-4.512, 5.294, 21.922], [-1.384, 5.295, 22.573], [-10.15, 2.51, 22.812], [-7.3, 5.287, 22.745], [-4.326, 2.524, 22.61]]}, "structure_relaxed_in_r2scan": {"lattice_angstrom": [[0.0, 5.561, 0.0], [-11.791, 0.0, 0.0], [0.363, 0.57, 39.688]], "species": ["B", "B", "B", "B", "B", "B", "B", "B", "B", "B", "B", "B", "B", "B", "B", "B", "B", "B", "B", "B", "B", "B", "B", "B", "Gd", "Gd", "Gd", "Gd", "Ga", "As", "As", "Ga", "P", "P", "Ga", "P", "Ga", "Ga", "Ga", "Ga", "Ga", "As", "As", "As", "Ga", "P", "Ga", "P", "Ga", "P", "As", "Ga", "As", "Ga", "As", "Ga", "Ga", "P", "Ga", "P", "Ga", "P", "As", "Ga", "As", "Ga", "As", "Ga", "Ga", "P", "Ga", "P", "Ga", "P", "As", "Ga", "As", "Ga", "As", "Ga", "Ga", "P", "Ga", "P", "Ga", "P", "As", "As", "As", "Ga", "Ga", "Ga", "Ga", "Ga", "P", "P", "P", "Ga", "As", "Ga", "As", "Ga", "Ga", "As", "Ga", "Ga", "Ga", "P", "Gd", "Gd", "Gd", "Gd", "B", "B", "B", "B", "B", "B", "B", "B", "B", "B", "B", "B", "B", "B", "B", "B", "B", "B", "B", "B", "B", "B", "B", "B", "Gd", "Gd", "Gd", "Gd", "B", "B", "B", "B", "B", "B", "B", "B", "B", "B", "B", "B", "B", "B", "B", "B", "B", "B", "B", "B", "B", "B", "B", "B", "Gd", "Gd", "Gd", "Gd"], "cartesian_positions_angstrom": [[-1.952, 1.979, -16.139], [-4.936, 4.764, -16.078], [-10.75, 4.766, -16.064], [-7.849, 1.99, -16.02], [-2.821, 2.85, -14.918], [-1.084, 2.852, -14.918], [-4.026, 3.907, -14.899], [-2.843, 1.16, -14.894], [-1.059, 1.16, -14.892], [-11.668, 3.908, -14.889], [-4.032, 5.631, -14.883], [-11.66, 5.632, -14.873], [-6.97, 2.829, -14.752], [-5.762, 3.894, -14.791], [-8.721, 2.829, -14.744], [-9.931, 3.895, -14.776], [-5.781, 5.599, -14.794], [-6.973, 1.121, -14.776], [-8.717, 1.12, -14.766], [-9.91, 5.598, -14.779], [-1.954, 2.003, -13.604], [-4.79, 4.748, -13.546], [-10.907, 4.746, -13.534], [-7.842, 1.971, -13.425], [-1.957, 4.816, -13.354], [-7.835, 4.788, -13.129], [-4.921, 1.948, -13.18], [-10.758, 1.946, -13.157], [-1.96, 2.644, -11.579], [-4.28, 4.2, -11.601], [-11.435, 4.198, -11.594], [-7.845, 2.469, -11.287], [-6.128, 1.362, -9.873], [-9.592, 1.362, -9.887], [-7.858, 5.162, -10.014], [-1.963, 1.394, -9.673], [-4.057, 5.76, -9.771], [-11.661, 5.759, -9.766], [-5.957, 2.679, -7.88], [-9.763, 2.676, -7.886], [-1.964, 2.844, -7.795], [-7.861, 4.141, -7.817], [-3.994, 4.192, -7.878], [-11.725, 4.191, -7.876], [-7.86, 0.059, -5.89], [-9.831, 1.385, -5.896], [-3.936, 0.049, -5.891], [-5.888, 1.385, -5.894], [0.008, 0.05, -5.89], [-1.964, 1.407, -5.901], [-7.861, 4.171, -3.931], [-9.826, 2.732, -3.931], [-3.93, 4.171, -3.931], [-5.896, 2.732, -3.931], [0.0, 4.171, -3.931], [-1.965, 2.732, -3.931], [-7.861, 0.049, -1.965], [-9.826, 1.39, -1.965], [-3.93, 0.049, -1.965], [-5.896, 1.39, -1.965], [0.0, 0.049, -1.965], [-1.965, 1.39, -1.965], [-7.861, 4.171, 0.0], [-9.826, 2.732, 0.0], [-3.93, 4.171, 0.0], [-5.896, 2.732, 0.0], [0.0, 4.171, 0.0], [-1.965, 2.732, 0.0], [-7.861, 0.049, 1.965], [-9.826, 1.39, 1.965], [-3.93, 0.049, 1.965], [-5.896, 1.39, 1.965], [0.0, 0.049, 1.965], [-1.965, 1.39, 1.965], [-7.861, 4.171, 3.931], [-9.826, 2.732, 3.931], [-3.93, 4.171, 3.931], [-5.896, 2.732, 3.931], [0.0, 4.171, 3.931], [-1.965, 2.732, 3.931], [-7.85, 0.038, 5.936], [-9.81, 1.392, 5.9], [-3.926, 0.06, 5.871], [-5.893, 1.397, 5.905], [0.017, 0.051, 5.89], [-1.951, 1.378, 5.868], [-3.89, 4.14, 7.781], [-11.785, 4.171, 7.846], [-7.853, 4.182, 7.95], [-1.929, 2.702, 7.822], [-9.818, 2.757, 7.852], [-5.887, 2.761, 7.863], [-3.938, 5.609, 9.687], [-11.732, 5.586, 9.827], [-5.866, 1.369, 9.773], [-1.932, 1.38, 9.793], [-9.812, 1.404, 9.787], [-7.86, 5.654, 9.924], [-4.064, 4.136, 11.596], [-1.96, 2.958, 11.567], [-11.656, 4.147, 11.831], [-9.956, 2.299, 11.965], [-5.648, 2.166, 11.984], [-7.964, 5.163, 12.354], [-7.72, 2.686, 13.151], [-10.308, 5.678, 13.224], [-4.405, 5.827, 13.248], [-2.191, 1.879, 13.571], [-4.648, 2.623, 14.923], [-1.476, 5.252, 14.927], [-10.348, 2.588, 14.971], [-7.519, 5.35, 15.045], [-4.569, 5.359, 15.332], [-7.531, 2.597, 15.344], [-10.413, 5.342, 15.343], [-1.663, 2.493, 15.326], [-0.719, 3.372, 16.584], [-3.68, 4.496, 16.617], [-2.485, 3.397, 16.615], [-6.627, 1.727, 16.64], [-11.307, 4.464, 16.615], [-5.435, 4.51, 16.634], [-5.423, 0.652, 16.644], [-3.687, 0.636, 16.632], [-11.32, 0.62, 16.627], [-0.741, 1.672, 16.61], [-6.639, 3.432, 16.657], [-8.381, 1.72, 16.677], [-9.57, 4.494, 16.681], [-9.574, 0.64, 16.669], [-8.38, 3.42, 16.686], [-2.478, 1.688, 16.654], [-4.54, 5.349, 17.877], [-1.596, 2.554, 17.849], [-10.472, 5.344, 17.894], [-7.487, 2.565, 17.913], [-1.575, 5.345, 18.533], [-10.412, 2.543, 18.558], [-7.549, 5.36, 18.582], [-4.575, 2.557, 18.561], [-1.586, 2.564, 19.477], [-10.449, 5.34, 19.525], [-7.49, 2.562, 19.548], [-4.557, 5.342, 19.511], [-2.464, 3.417, 20.711], [-11.306, 0.635, 20.761], [-8.356, 3.421, 20.775], [-5.417, 0.636, 20.752], [-0.73, 3.414, 20.723], [-9.576, 0.64, 20.754], [-6.629, 3.418, 20.776], [-3.686, 0.637, 20.736], [-2.467, 1.705, 20.703], [-11.302, 4.48, 20.763], [-8.36, 1.708, 20.78], [-5.415, 4.484, 20.744], [-0.735, 1.701, 20.717], [-9.572, 4.487, 20.752], [-6.632, 1.704, 20.783], [-3.684, 4.486, 20.74], [-1.605, 2.554, 21.93], [-10.418, 5.34, 21.99], [-7.492, 2.572, 22.023], [-4.558, 5.339, 21.976], [-1.593, 5.343, 22.836], [-10.336, 2.548, 22.986], [-7.468, 5.332, 23.004], [-4.619, 2.548, 22.97]]}}], "notes_on_the_results": {"notes": ["the search could add or remove atoms at the chemical potentials given, as if from a reservoir, and the interface energy includes what that gained; had the two crystals been their only source, with pure elements left over or the alloy's proportions shifted, the same cells would give 2.13 J/m², or less if those elements reacted in turn"]}, "run_times": ["structure search with the learned potential PET-MAD, 3 runs (130 to 183 atoms): 489 to 1,119 s each on 16 vCPUs (AMD EPYC, Intel Xeon).", "r²SCAN relaxation in our DFT code (168 atoms): 811 s on 16 vCPUs (AMD EPYC).", "r²SCAN single point in our DFT code (168 atoms): 865 s on 16 vCPUs (AMD EPYC)."]}